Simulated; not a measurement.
{"film": "amorphous In–Ga oxide (In:Ga = 1:2)", "defect": "one H in an oxygen vacancy", "method": "Plane-wave PAW DFT in VASP 6.6.1, with the potentials In_d, Ga_d_GW, Zn, O and H, at 450 eV, in a periodic amorphous cell of about 72 metal atoms, made self-consistent at the one k-point (¼, ¼, ¼). Each run begins with a rough one in PBEsol, which in a charged cell gives a BRMIX warning, as it starts from neutral atoms. Every run is a single point at a structure that r²SCAN relaxed in our DFT code, in a cell that a learned potential had quenched. A defect's structure is a minimum from a search about one site. It needn't be the lowest there, nor its charge the stable one. The cell has one defect for about 100 O, and a uniform background cancels any charge. Its O are matched to the perfect film's by the least movement, which also names any vacant site, and a distance from the defect is from the nearest of that site and its H. r²SCAN and LAK are meta-GGAs, and HSE06 is a screened hybrid. A hyperfine coupling, as ESR or ENDOR sees it, is between the cell's one unpaired electron and a nucleus, with the atoms at rest, scalar relativity and no spin–orbit coupling. It has an isotropic (Fermi contact) part and a dipolar one, and its principal values include both. The core's polarisation is included for O, and left out for the metals. The nuclear g-factors are 5.586 for ¹H, −0.758 for ¹⁷O, 1.231 for ¹¹⁵In, 1.344 for ⁶⁹Ga and 0.350 for ⁶⁷Zn, from PySCF's table. An atom's spin is that within its own sphere, so the atoms' spins add up to less than one, and H's small sphere holds only about 37% of a neutral H atom's. The spread is the share of the atoms over which the spin lies, by the participation ratio of their spins' sizes. The pattern's standard deviation is that in field of all the ESR lines together, resolved splittings included, from the couplings of all the cell's In, Ga and H, taken as those isotopes, over all directions, at a g of 2 and in a much greater field. It isn't one line's width, and where one nucleus gives most of it, ESR may see separate lines. In, Ga and Zn count as bonded to O within 2.65, 2.35 and 2.5 Å, and to H within 2.45, 2.2 and 2.25, and H to O within 1.3.", "film's_making": "The film is modelled by 8 cubic, periodic and stoichiometric cells of 180 atoms, with no surface and no hydrogen of their own. A learned potential cooled each from a melt, at 10 K/ps from 1,900 to 700 K, at no pressure. r²SCAN relaxed the cells to zero pressure, though a cube keeps a shear stress of about 1 GPa, and aged them: it put a vacancy (neutral, and +2) or a proton at each O, or a hydride beside each metal atom, relaxed, undid that and relaxed again, and kept any form that was over 0.04 eV lower with no O–O or metal–metal bond. A wider search can still find lower ones. A sputtered or ALD film isn't made so, and its structure may differ.", "known_errors": "Such a form is almost never the stable one, and many sites have none. Of about 2,100, 99% lay over the mean of the two neighbouring charges in HSE06, and a neutral H atom by 1.7 to 3.2 eV. In eight small radicals in r²SCAN, each element's largest principal values were on average within 3% of those of PySCF with all electrons. In another, whose spin lies in a p orbital of O, r²SCAN's isotropic part there was 50% too large, and HSE06's 4%. At a Zn with spin in its d shell, the core's term that is left out can exceed the isotropic coupling. In six defects' cells in r²SCAN, four k-points moved the largest isotropic coupling by at most 3%, though in three the gap closed, so a larger cell, which wasn't tried, might not hold the electron so. LAK's and HSE06's values are at r²SCAN's structure, and would differ at their own. No second code has repeated a film.", "lab_check": "Against the largest principal values at ten nuclei, of interstitial Zn in ZnSe, H in CaF₂, muonium in MgO and the radicals ZnH, GaO and InO, HSE06's median miss was 5%, with eight within 30%, which passes our bars of 15% and three quarters. r²SCAN's was 5%, and LAK's 6%. But the only Ga and In among them, in GaO and InO, were 46 and 68% too small in HSE06, 30 and 44% in r²SCAN, and 10 and 12% in LAK. We found no measured coupling of a vacancy, or in a film.", "series": "Hyperfine couplings: single H atoms in oxygen vacancies in amorphous In–Ga oxide (In:Ga = 1:2)", "cell": {"name": "cell 2, site 166", "atoms_with_no_defect": "In24 Ga48 O108", "side_Å": 13.1, "film's_density_g/cm³": 5.82}, "charge": "0", "hydrogen_is": "H on metal", "metals_about_the_vacant_site_in_the_perfect_film": "Ga4", "atoms_within_4_Å_of_the_defect_or_described_below,_by_their_numbers_in_this_cell,_xyz_in_Å": "the vacant site: -0.55 0.02 0.41; H 179: 0.00 0.00 0.00; Ga 51: -0.06 1.57 0.80; O 88: -2.13 -0.03 1.04; Ga 55: 0.39 -1.56 -0.54; Ga 56: -1.95 0.39 -0.98; Ga 48: -0.88 -1.04 2.18; O 103: 0.37 0.41 2.40; O 140: -1.04 2.03 -0.75; O 95: -1.48 -1.37 -1.29; O 74: 1.69 1.78 0.22; O 113: -0.05 -2.33 1.15; O 118: 1.01 -0.22 -2.28; O 107: 2.26 -1.17 0.05; Ga 42: 2.66 0.41 0.97; O 168: -0.93 2.60 2.06; In 12: 2.25 1.43 -1.85; Ga 43: -3.91 0.48 1.05; O 119: 0.86 -2.89 -1.84; O 108: -1.80 0.85 -2.96; O 82: -3.83 0.75 -0.85; Ga 49: -0.05 0.64 -3.63; Ga 31: -0.02 1.87 3.63; O 143: -0.09 -1.72 3.87; Ga 50: -1.87 -1.80 -3.00; Ga 47: -3.20 -2.06 3.06; In 10: 1.89 -0.93 3.86; Ga 59: -3.65 -4.57 5.05", "about_this_form": ["A wider search in r²SCAN has since found a lower form at this site and charge."], "electrons": "one more than O²⁻, OH⁻, H⁻ and H₂ need", "spin's_spread": {"r²SCAN": 0.042, "LAK": 0.041, "HSE06": 0.038}, "atom_with_the_most_spin_in_its_sphere": {"r²SCAN": "Ga 47", "LAK": "Ga 47", "HSE06": "Ga 47"}, "nuclei,_which_are_any_H_and_the_atoms_with_the_most_spin_or_contact_density": [{"nucleus": "¹H of atom 179", "neighbours_(and_how_many_O_each_metal_has)": "Ga at 1.70 Å (5 O), Ga at 1.76 Å (4 O); nearest O at 2.37 and 2.40 Å", "spin_in_s,_p_and_d": {"r²SCAN": "0.003 0.000 0.000", "LAK": "0.002 0.000 0.000", "HSE06": "0.002 0.000 0.000"}, "isotropic_coupling_MHz": {"r²SCAN": 11.8, "LAK": 9.3, "HSE06": 8.5}, "principal_values_MHz": {"r²SCAN": [10.4, 11.0, 14.0], "LAK": [7.9, 8.5, 11.6], "HSE06": [7.0, 7.6, 10.8]}}, {"nucleus": "⁶⁹Ga of atom 47", "neighbours": "O at 1.83, 1.83 and 1.91 Å; nearest metal Ga at 2.68 Å", "from_the_defect_Å": 4.28, "in_the_perfect_film": "O at 1.88, 1.90, 1.93, 1.98 and 2.08 Å; nearest metal Ga at 2.85 Å", "moved_from_there_Å": 0.45, "spin_in_s,_p_and_d": {"r²SCAN": "0.080 0.096 0.017", "LAK": "0.083 0.099 0.017", "HSE06": "0.084 0.102 0.019"}, "isotropic_coupling_MHz": {"r²SCAN": 1549, "LAK": 1579, "HSE06": 1588}, "principal_values_MHz": {"r²SCAN": [1479, 1485, 1683], "LAK": [1504, 1509, 1723], "HSE06": [1515, 1521, 1729]}}, {"nucleus": "⁶⁹Ga of atom 48", "neighbours": "O at 1.85, 1.93, 1.97 and 1.98 Å; nearest metal Ga at 2.68 Å", "from_the_defect_Å": 2.09, "in_the_perfect_film": "O at 1.85, 1.86, 1.96, 1.96 and 2.03 Å; nearest metal Ga at 2.93 Å", "moved_from_there_Å": 0.31, "spin_in_s,_p_and_d": {"r²SCAN": "0.041 0.057 0.019", "LAK": "0.041 0.057 0.018", "HSE06": "0.044 0.061 0.020"}, "isotropic_coupling_MHz": {"r²SCAN": 779, "LAK": 760, "HSE06": 807}, "principal_values_MHz": {"r²SCAN": [734, 738, 865], "LAK": [712, 714, 852], "HSE06": [760, 763, 897]}}, {"nucleus": "¹⁷O of atom 88", "neighbours_(and_how_many_O_each_metal_has)": "Ga at 1.86 Å (4 O), Ga at 1.97 Å (4 O), Ga at 2.07 Å (5 O)", "from_the_defect_Å": 1.7, "in_the_perfect_film": "Ga at 1.85 Å (5 O), Ga at 1.85 Å (4 O), Ga at 1.98 Å (5 O)", "moved_from_there_Å": 1.63, "spin_in_s,_p_and_d": {"r²SCAN": "0.009 0.083 0.000", "LAK": "0.009 0.085 0.000", "HSE06": "0.009 0.081 0.000"}, "isotropic_coupling_MHz": {"r²SCAN": -77, "LAK": -82, "HSE06": -77}, "principal_values_MHz": {"r²SCAN": [-61, -61, -110], "LAK": [-66, -67, -113], "HSE06": [-60, -61, -109]}}, {"nucleus": "¹⁷O of atom 143", "neighbours_(and_how_many_O_each_metal_has)": "Ga at 1.85 Å (4 O), Ga at 1.98 Å (4 O), In at 2.13 Å (6 O)", "from_the_defect_Å": 3.9, "in_the_perfect_film": "Ga at 1.82 Å (4 O), Ga at 1.96 Å (5 O), In at 2.08 Å (5 O)", "moved_from_there_Å": 0.21, "spin_in_s,_p_and_d": {"r²SCAN": "0.008 0.059 0.000", "LAK": "0.008 0.061 0.000", "HSE06": "0.008 0.057 0.000"}, "isotropic_coupling_MHz": {"r²SCAN": -68.6, "LAK": -70.1, "HSE06": -67.7}, "principal_values_MHz": {"r²SCAN": [-56.9, -56.9, -92.1], "LAK": [-58.6, -58.9, -92.9], "HSE06": [-55.9, -56.1, -91.1]}}, {"nucleus": "¹¹⁵In of atom 10", "neighbours": "O at 2.11, 2.13, 2.25, 2.26, 2.27 and 2.50 Å; nearest metal Ga at 3.10 Å", "from_the_defect_Å": 4.33, "in_the_perfect_film": "O at 2.08, 2.14, 2.16, 2.18 and 2.25 Å; nearest metal Ga at 3.05 Å", "moved_from_there_Å": 0.3, "spin_in_s,_p_and_d": {"r²SCAN": "0.006 0.003 0.001", "LAK": "0.006 0.003 0.001", "HSE06": "0.006 0.003 0.001"}, "isotropic_coupling_MHz": {"r²SCAN": 189, "LAK": 160, "HSE06": 164}, "principal_values_MHz": {"r²SCAN": [186, 186, 197], "LAK": [156, 156, 167], "HSE06": [160, 160, 171]}}, {"nucleus": "⁶⁹Ga of atom 59", "neighbours": "O at 1.81, 1.84, 1.86 and 1.87 Å; nearest metal Ga at 2.93 Å", "from_the_defect_Å": 7.22, "in_the_perfect_film": "O at 1.81, 1.83, 1.84 and 1.87 Å; nearest metal Ga at 2.85 Å", "moved_from_there_Å": 0.22, "spin_in_s,_p_and_d": {"r²SCAN": "0.003 0.004 0.001", "LAK": "0.003 0.003 0.001", "HSE06": "0.003 0.003 0.001"}, "isotropic_coupling_MHz": {"r²SCAN": 55.2, "LAK": 49.7, "HSE06": 46.7}, "principal_values_MHz": {"r²SCAN": [52.4, 52.6, 60.4], "LAK": [46.9, 47.1, 55.1], "HSE06": [44.1, 44.3, 51.8]}}], "ESR_pattern's_standard_deviation_mT": {"whole": {"r²SCAN": 72.3, "LAK": 72.2, "HSE06": 73.4}, "without_the_nucleus_that_adds_most": {"r²SCAN": 37.2, "LAK": 34.8, "HSE06": 36.6}}, "run_times": ["r²SCAN single point with spin, and hyperfine couplings, in VASP (180 atoms): 1,694 s on 16 vCPUs (AMD EPYC).", "LAK single point with spin, and hyperfine couplings, in VASP (180 atoms): 2,628 s on 16 vCPUs (AMD EPYC).", "HSE06 single point with spin, and hyperfine couplings, in VASP (180 atoms): 4,832 s on 32 vCPUs (AMD EPYC)."]}